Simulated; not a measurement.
{"formula": "MgNi6Zn5", "space_group": "Immm", "property": "relaxed structure and formation energy", "method": {"name": "r²SCAN", "program": "dft", "known_error": "On alloys and other crystals with few anions or none in our tests, it missed measured formation enthalpies by 0.05 eV per atom and volumes by 1.5% on average. Its competing phases and elements may have used any of our builds. Put on one zero, their energies agreed within 0.13 meV per atom in nine of ten, but about one magnetic run in fifty ended in another state."}, "notes": ["A learned potential took the relaxation's first steps, and DFT finished it. No distortion of lower symmetry was looked for, except any that an order of spins or orbitals brings, so the crystal may be unstable against one.", "The hull is built from a list of measured and predicted phases of these elements, in the same method. Most of those were relaxed by a learned potential and then loosely by DFT, which in a few left the potential's cell as it was.", "In our tests the cohesive energies of 22 transition metals missed by 0.4 eV per atom on average, and a compound carries its elements' errors in proportion.", "The states at the Fermi level are averaged over about 0.1 eV.", "A label such as Ni1 counts that element's sites, in the structure's order.", "The formation energy is relative to hcp Mg, ferromagnetic fcc Ni and hcp Zn.", "Our list of phases has no other structure of this formula, so none was compared."], "values": {"formation_energy_eV_per_atom": -0.227, "energy_above_hull_meV_per_atom": 16, "cohesive_energy_eV_per_atom": 3.31, "band_gap_eV": 0.0, "states_at_fermi_level_per_eV_per_atom": 0.28, "unenhanced_sommerfeld_coefficient_mJ_per_K2_per_mol_of_atoms": 0.65, "density_g_per_cm3": 8.22, "volume_Å3_per_atom": 11.84, "magnetic_order": "none", "dimensions_of_bonding": 3, "is_polar": false, "nearest_neighbours_Å": {"Ni–Zn": 2.45, "Mg–Ni": 2.55}, "neighbours": {"Mg": "8 Ni at 2.55 Å and 4 Zn at 2.70 Å [cuboctahedron]", "Ni1": "6 Zn (2 at 2.45, 2 at 2.48 and 2 at 2.53 Å), 2 Mg at 2.55 Å and 4 Ni at 2.75 Å", "Ni2": "7 Zn at 2.47 to 2.53 Å, 1 Mg at 2.55 Å and 4 Ni (2 at 2.68 and 2 at 2.75 Å)", "Zn1": "8 Ni (4 at 2.45 and 4 at 2.50 Å) and 4 Zn at 2.75 Å [distorted cuboctahedron]", "Zn2": "8 Ni at 2.48 Å and 4 Zn (2 at 2.72 and 2 at 2.75 Å) [cuboctahedron]", "Zn3": "8 Ni (2 at 2.47 and 6 at 2.53 Å), 2 Mg at 2.70 Å and 2 Zn at 2.72 Å [cuboctahedron]"}, "shortest_distances_of_other_pairs_Å": {"Mg–Mg": 3.86}, "lowest_mixture_of_other_formulas": [{"formula": "NiZn", "space_group": "P4/mmm", "share_of_atoms": 0.75, "formation_energy_eV_per_atom": -0.254, "structure_is_from": "the Materials Project"}, {"formula": "MgNi2", "space_group": "P6_3/mmc", "share_of_atoms": 0.125, "formation_energy_eV_per_atom": -0.167, "structure_is_from": "the Materials Project"}, {"formula": "MgNiZn", "space_group": "Imma", "share_of_atoms": 0.125, "formation_energy_eV_per_atom": -0.257, "structure_is_by_analogy": true}], "energy_above_that_mixture_meV_per_atom": 16}, "structure": {"cell": {"a": 3.856, "b": 6.372, "c": 11.56}, "sites": [["Mg", "2a", 0, 0, 0], ["Ni", "4h", 0, 0.2378, 0.5], ["Ni", "8l", 0, 0.2561, 0.1694], ["Zn", "2d", 0.5, 0, 0.5], ["Zn", "4i", 0, 0, 0.3305], ["Zn", "4j", 0.5, 0, 0.164]], "relaxed_in": "r²SCAN", "before_relaxation": {"source": "a calculated one from the Alexandria database", "space_group": "Immm", "cell": {"a": 3.908, "b": 6.526, "c": 11.642}, "sites": [["Mg", "2a", 0, 0, 0], ["Ni", "4h", 0, 0.2387, 0.5], ["Ni", "8l", 0, 0.2558, 0.1695], ["Zn", "2d", 0.5, 0, 0.5], ["Zn", "4i", 0, 0, 0.3305], ["Zn", "4j", 0.5, 0, 0.164]]}}, "notes_on_the_results": {"notes": ["The relaxed crystal is itself among the listed phases, one from Alexandria.", "No lower state came from starting with parallel spins."]}, "run_times": {"relaxation_and_ground_state": ["The learned potential PET-OMat, first guess at the structure, which DFT may not use (12 atoms): 9 s on 4 vCPUs (AMD EPYC).", "r²SCAN single point, 5 runs (12 atoms): from 10 s (243 k-points, light settings) to 25 s (648 k-points) on 4 vCPUs (AMD EPYC), summing to 88 s.", "r²SCAN relaxation, 2 runs (12 atoms): 12 s (300 k-points, 6 steps) and 22 s (648 k-points, 5 steps) on 16 vCPUs (AMD EPYC).", "r²SCAN single point with band energies (12 atoms, 324 k-points, bands at 249 k-points): 14 s on 16 vCPUs (AMD EPYC).", "Together these used 19 vCPU-minutes."]}}